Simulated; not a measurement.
{"material": "amorphous SiO₂/largely crystalline HfO₂ with an oxide layer of 50% Dy and 50% Mg", "family": "dipole layers between amorphous silica and largely crystalline hafnia", "design": {"dopant": "Mg", "codopant": "Dy", "share": 50}, "added_cations_1e14_per_cm2": {"Dy": 3.63, "Mg": 3.63}, "method": "Learned potentials made this structure. NEP89 quenched the two films, and PET-MAD relaxed them, and then, with every mass set to 25 u, melted the middle of the stack at 5000 K, held it at 3200 K for 4.5 ps, cooled it to 1400 K in 9 ps and then to 100 K, and relaxed it. r²SCAN in our DFT code at 500 eV (PAW, Γ point, dipole correction) then relaxed it for up to 12 steps, towards 0.12 eV/Å. Atoms tagged 0 stayed where the potentials put them, and those tagged 2 moved as one body. The undoped stacks' and crystalline oxides' values were calculated beforehand in our DFT code, with the same PAW files. A threshold shift is the vacuum step of a blank, which is the same stack with a layer of HfO₂, less this stack's. The learned potential is poor for open 4f shells, so it melted Y in place of Dy, and only the DFT relaxation tells the two apart. There Dy is trivalent, with its 4f electrons held in the core, so their levels are left out of the gap.", "check_against_measurements": "This method missed its check: for six elements, differences between mean shifts were 0.32 V off, where 0.25 was allowed and predicting no change gives 0.44. That supports a large change's direction, and not its size. The other quantities are unchecked. Measured with Dy alone, in other stacks: about −0.25 V from a 1 nm cap, of which an unknown share reached the interface (Van Elshocht et al., Journal of Vacuum Science and Technology B 27, 209, 2009).", "limits": "There is no silicon channel, gate metal or fixed charge, and the layer was put at the interface by hand. The potentials have no explicit long-range electrostatics. PET-MAD's energies favour large dipoles more than r²SCAN's do, so it probably exaggerates differences between layers. The slab's free faces can set its gap. The melt's height is fixed by an assumed volume for each oxide, which the added thickness mostly repeats.", "note": "This is one small glass. Its step scatters from glass to glass by 0.6 to 1.2 V, depending on the layer, so only the mean of many is a prediction. A state's shares are as our DFT code divides it among the atoms, and another division would give other shares.", "caution": "Some of these results are doubtful; see the notes after them.", "zero_of_the_shifts": "The blank only adds HfO₂ to HfO₂, which should shift nothing, yet its vacuum step lies 0.26 ± 0.05 V from that of the stack with no layer, for an unknown cause. So the zero of these shifts is unsure by about that much, and those from the blank were mostly more negative than the measured ones.", "threshold_shift_of_all_cells_V": {"mean": -0.388, "standard_error": 0.078, "cells": 128, "mean_from_the_stack_with_no_layer": -0.124}, "r2SCAN": {"vacuum_step_hafnia_less_silica_eV": -0.778, "slab_gap_eV": 4.041, "highest_filled_state_shares": {"O": 0.95, "Si": 0.03, "Hf": 0.0, "Mg": 0.01, "Dy": 0.01}, "lowest_empty_state_shares": {"O": 0.4, "Si": 0.0, "Hf": 0.6, "Mg": 0.0, "Dy": 0.0}, "threshold_shift_V": 0.044, "largest_force_left_eV_per_angstrom": 0.107, "dopants": {"Dy": {"effective_coordination_number": 5.62, "oxygen_bond_angstrom": 2.275, "share_of_its_oxygens_on_Si": 0.55, "share_of_its_oxygens_on_Hf": 0.55}, "Mg": {"effective_coordination_number": 4.25, "oxygen_bond_angstrom": 2.066, "share_of_its_oxygens_on_Si": 0.59, "share_of_its_oxygens_on_Hf": 0.59}}, "Si_O_Si_bridges": 40, "oxygens_on_one_Si": 16, "O_O_bonds": 0}, "structure_from_the_learned_potentials": {"cell_angstrom": [10.5, 10.5, 29.0], "elements": "O O Si O O O O O O O Si O O O Si Si O O Si Si O O Si Si O O Si O Si Si O Si Si Si Si Si O Si Si O Si O Si O O O O O Si O O O O O O Si O O O O O O O Si O O Si O O O O O O Hf Hf Hf O O O Hf O O O O O Hf O O O Hf Hf Hf O O O Hf O O O O O Hf O O O O O O O Hf O O O O Hf O Hf O O Hf Hf O O O Hf O O O O O Hf O Hf Hf Hf Hf O Hf O O O Hf O Hf Mg O O Mg O O Dy O O O O O Dy Dy Mg Mg O Dy", "tags": "101000101101001011110110100000111000111111111010111100001000001000010111221122212111221111121222212112122121221211111212211122222221111211122221111111111111111111", "positions_angstrom": [[8.527, 8.922, 10.219], [10.096, 2.97, 6.315], [2.23, 0.152, 11.483], [10.276, 7.886, 8.438], [8.275, 9.634, 7.795], [0.673, 5.413, 7.556], [7.623, 3.168, 10.446], [6.567, 9.819, 5.65], [1.237, 6.249, 9.999], [9.179, 1.161, 10.577], [7.968, 6.648, 6.664], [9.889, 9.521, 12.2], [10.433, 0.871, 7.859], [6.603, 4.826, 8.656], [8.822, 10.175, 11.159], [10.237, 1.318, 6.305], [6.41, 2.611, 13.754], [9.509, 0.902, 13.955], [6.533, 9.172, 12.841], [2.281, 5.547, 11.028], [8.426, 7.992, 5.808], [3.15, 1.508, 11.197], [7.403, 3.757, 14.372], [3.906, 7.888, 8.214], [3.434, 6.675, 11.415], [9.047, 0.356, 5.68], [1.273, 0.52, 8.69], [5.052, 3.951, 6.834], [8.095, 9.594, 6.182], [8.754, 8.41, 8.746], [5.674, 4.877, 11.198], [4.036, 8.183, 11.218], [3.063, 2.597, 9.911], [2.573, 0.771, 6.15], [4.541, 2.48, 7.285], [5.128, 10.182, 6.315], [3.116, 9.351, 11.848], [0.025, 10.242, 13.504], [0.369, 9.94, 16.349], [7.398, 10.385, 12.002], [6.946, 4.732, 10.273], [1.392, 0.41, 12.855], [2.261, 4.806, 13.828], [2.828, 4.119, 10.462], [1.44, 5.363, 12.466], [2.347, 10.496, 7.586], [9.61, 8.163, 19.454], [4.578, 6.407, 8.065], [9.217, 2.913, 10.168], [10.149, 3.503, 11.3], [8.168, 5.686, 10.775], [5.772, 10.01, 13.951], [7.896, 7.128, 8.233], [5.435, 1.147, 6.997], [3.135, 2.264, 6.489], [9.962, 4.317, 7.277], [7.177, 5.233, 13.734], [4.354, 2.448, 8.892], [2.32, 7.533, 7.975], [6.473, 6.124, 6.307], [8.878, 5.3, 6.554], [1.109, 0.936, 5.47], [4.165, 8.522, 9.662], [0.96, 6.769, 8.45], [9.624, 3.639, 8.724], [4.681, 8.892, 7.2], [5.628, 5.337, 7.457], [1.758, 2.051, 9.121], [3.78, 10.468, 5.391], [1.131, 0.849, 16.147], [9.806, 2.307, 17.655], [1.34, 10.252, 10.127], [5.738, 5.79, 21.598], [6.993, 2.288, 23.18], [8.259, 1.0, 18.199], [1.932, 5.819, 19.289], [8.461, 5.792, 21.785], [5.739, 2.288, 21.598], [5.701, 0.539, 23.555], [7.421, 6.979, 15.04], [5.699, 7.545, 23.554], [6.783, 1.121, 16.641], [4.655, 3.791, 15.805], [9.664, 3.957, 19.893], [0.446, 4.04, 23.546], [9.578, 7.54, 22.073], [7.517, 3.702, 15.977], [5.457, 6.649, 14.999], [4.459, 4.027, 19.999], [3.473, 2.253, 19.553], [5.643, 10.138, 15.969], [6.995, 9.287, 23.18], [1.864, 0.9, 19.099], [3.214, 2.291, 21.794], [5.742, 9.285, 21.596], [9.576, 4.04, 22.072], [0.447, 0.54, 23.547], [1.828, 7.72, 19.829], [8.463, 9.289, 21.786], [4.408, 7.576, 20.027], [9.507, 6.458, 14.368], [4.325, 7.543, 22.084], [8.676, 6.618, 16.862], [8.143, 7.538, 23.603], [2.888, 4.04, 23.606], [4.028, 0.756, 15.482], [5.7, 4.043, 23.555], [9.701, 0.61, 19.824], [8.14, 4.04, 23.598], [1.738, 9.289, 23.18], [6.34, 4.898, 17.967], [0.446, 7.54, 23.547], [3.608, 5.855, 18.126], [5.487, 8.247, 11.945], [5.288, 5.826, 19.363], [4.416, 0.467, 20.022], [5.349, 9.248, 19.41], [0.489, 5.784, 21.59], [4.21, 2.052, 17.806], [1.739, 5.788, 23.178], [6.995, 5.79, 23.18], [6.656, 7.4, 18.99], [7.34, 2.65, 18.657], [7.069, 8.625, 16.26], [9.576, 0.541, 22.074], [3.211, 9.293, 21.794], [2.887, 0.541, 23.609], [3.212, 5.792, 21.792], [0.486, 2.288, 21.592], [8.142, 0.539, 23.601], [4.327, 0.541, 22.085], [4.526, 9.561, 17.587], [5.886, 3.023, 17.19], [8.164, 8.224, 18.046], [0.766, 9.253, 19.437], [4.328, 4.043, 22.083], [1.91, 3.636, 19.385], [0.182, 6.21, 15.947], [10.191, 4.404, 16.157], [0.488, 9.285, 21.592], [8.459, 2.289, 21.786], [1.74, 2.29, 23.178], [2.886, 7.54, 23.607], [0.316, 2.363, 19.446], [4.103, 5.684, 16.07], [3.793, 4.655, 13.396], [7.198, 9.924, 18.868], [7.988, 1.731, 12.841], [7.578, 8.119, 13.423], [9.398, 9.976, 17.1], [10.483, 2.515, 15.241], [2.079, 5.841, 15.098], [1.299, 9.107, 17.384], [1.809, 3.303, 14.251], [8.864, 3.372, 13.727], [0.604, 6.028, 17.956], [9.387, 5.246, 12.419], [4.144, 2.481, 14.19], [2.935, 0.418, 17.147], [5.374, 5.708, 12.903], [0.285, 9.272, 14.82], [8.695, 4.429, 17.937]]}, "structure_after_r2SCAN": {"cell_angstrom": [10.5, 10.5, 29.0], "elements": "O O Si O O O O O O O Si O O O Si Si O O Si Si O O Si Si O O Si O Si Si O Si Si Si Si Si O Si Si O Si O Si O O O O O Si O O O O O O Si O O O O O O O Si O O Si O O O O O O Hf Hf Hf O O O Hf O O O O O Hf O O O Hf Hf Hf O O O Hf O O O O O Hf O O O O O O O Hf O O O O Hf O Hf O O Hf Hf O O O Hf O O O O O Hf O Hf Hf Hf Hf O Hf O O O Hf O Hf Mg O O Mg O O Dy O O O O O Dy Dy Mg Mg O Dy", "tags": "101000101101001011110110100000111000111111111010111100001000001000010111221122212111221111121222212112122121221211111212211122222221111211122221111111111111111111", "positions_angstrom": [[8.52, 8.98, 10.195], [10.096, 2.97, 6.315], [2.218, 0.235, 11.478], [10.276, 7.886, 8.438], [8.275, 9.634, 7.795], [0.673, 5.413, 7.556], [7.678, 3.265, 10.545], [6.567, 9.819, 5.65], [1.22, 6.259, 9.985], [9.218, 1.245, 10.443], [7.968, 6.648, 6.664], [9.858, 9.685, 12.122], [10.433, 0.871, 7.859], [6.603, 4.826, 8.656], [8.802, 10.294, 11.061], [10.237, 1.318, 6.305], [6.425, 2.869, 13.609], [9.442, 1.098, 13.843], [6.498, 9.405, 12.695], [2.307, 5.604, 10.994], [8.426, 7.992, 5.808], [3.159, 1.572, 11.183], [7.437, 4.002, 14.213], [3.906, 7.888, 8.214], [3.43, 6.777, 11.332], [9.047, 0.356, 5.68], [1.273, 0.52, 8.69], [5.052, 3.951, 6.834], [8.095, 9.594, 6.182], [8.754, 8.41, 8.746], [5.738, 5.058, 11.172], [4.005, 8.293, 11.177], [3.054, 2.635, 9.887], [2.573, 0.771, 6.15], [4.541, 2.48, 7.285], [5.128, 10.182, 6.315], [3.084, 9.427, 11.86], [-0.039, 10.435, 13.414], [0.359, 10.194, 16.196], [7.355, 10.589, 11.821], [7.0, 4.828, 10.26], [1.355, 0.568, 12.803], [2.29, 5.009, 13.757], [2.851, 4.172, 10.424], [1.428, 5.487, 12.404], [2.347, 10.496, 7.586], [9.573, 8.483, 19.277], [4.578, 6.407, 8.065], [9.262, 2.966, 10.172], [10.232, 3.564, 11.265], [8.256, 5.784, 10.643], [5.732, 10.288, 13.762], [7.896, 7.128, 8.233], [5.435, 1.147, 6.997], [3.135, 2.264, 6.489], [9.962, 4.317, 7.277], [7.253, 5.483, 13.587], [4.354, 2.448, 8.892], [2.32, 7.533, 7.975], [6.473, 6.124, 6.307], [8.878, 5.3, 6.554], [1.109, 0.936, 5.47], [4.122, 8.619, 9.62], [0.96, 6.769, 8.45], [9.624, 3.639, 8.724], [4.681, 8.892, 7.2], [5.628, 5.337, 7.457], [1.76, 2.067, 9.098], [3.78, 10.468, 5.391], [1.12, 1.088, 15.948], [9.801, 2.644, 17.418], [1.35, 10.282, 10.129], [5.696, 6.15, 21.357], [6.95, 2.648, 22.938], [8.249, 1.335, 17.989], [1.928, 6.152, 19.08], [8.419, 6.152, 21.543], [5.696, 2.649, 21.356], [5.658, 0.899, 23.313], [7.464, 7.253, 14.862], [5.657, 7.905, 23.312], [6.768, 1.441, 16.439], [4.709, 4.098, 15.583], [9.647, 4.305, 19.656], [0.404, 4.401, 23.304], [9.535, 7.9, 21.831], [7.555, 3.974, 15.814], [5.489, 6.906, 14.753], [4.423, 4.384, 19.753], [3.449, 2.599, 19.317], [5.638, 10.44, 15.788], [6.953, 9.647, 22.938], [1.837, 1.246, 18.863], [3.171, 2.651, 21.552], [5.699, 9.645, 21.355], [9.533, 4.4, 21.83], [0.404, 0.9, 23.305], [1.782, 8.043, 19.64], [8.42, 9.649, 21.544], [4.371, 7.92, 19.782], [9.542, 6.755, 14.161], [4.283, 7.903, 21.842], [8.708, 6.954, 16.656], [8.1, 7.898, 23.361], [2.845, 4.4, 23.364], [4.017, 1.048, 15.294], [5.657, 4.403, 23.313], [9.662, 0.967, 19.602], [8.098, 4.4, 23.357], [1.696, 9.649, 22.938], [6.355, 5.244, 17.748], [0.403, 7.9, 23.305], [3.603, 6.198, 17.894], [5.476, 8.409, 11.849], [5.274, 6.174, 19.13], [4.382, 0.808, 19.782], [5.332, 9.59, 19.2], [0.447, 6.144, 21.348], [4.208, 2.389, 17.586], [1.697, 6.148, 22.937], [6.952, 6.15, 22.938], [6.641, 7.74, 18.792], [7.354, 2.986, 18.463], [7.047, 8.912, 16.057], [9.534, 0.901, 21.832], [3.168, 9.653, 21.552], [2.844, 0.901, 23.367], [3.169, 6.152, 21.551], [0.443, 2.648, 21.35], [8.1, 0.899, 23.36], [4.285, 0.901, 21.844], [4.507, 9.875, 17.376], [5.898, 3.35, 17.008], [8.144, 8.548, 17.848], [0.733, 9.574, 19.235], [4.285, 4.403, 21.841], [1.886, 3.98, 19.154], [0.209, 6.546, 15.747], [10.214, 4.736, 15.896], [0.446, 9.646, 21.35], [8.417, 2.649, 21.544], [1.698, 2.65, 22.936], [2.843, 7.9, 23.366], [0.297, 2.714, 19.22], [4.139, 5.992, 15.886], [3.79, 4.878, 13.228], [7.173, 10.257, 18.637], [7.949, 1.955, 12.671], [7.59, 8.408, 13.273], [9.394, 10.266, 16.942], [10.47, 2.773, 15.087], [2.126, 6.112, 14.957], [1.292, 9.352, 17.209], [1.869, 3.515, 14.214], [8.882, 3.58, 13.575], [0.596, 6.323, 17.755], [9.472, 5.389, 12.306], [4.187, 2.731, 13.994], [2.928, 0.738, 16.94], [5.406, 5.932, 12.841], [0.234, 9.455, 14.714], [8.716, 4.765, 17.697]]}, "notes_on_the_results": {"known_limit": "Where our DFT code holds a lanthanide's 4f shell in the core, it uses pslibrary's PAW files with an added f projector. That projector was set by agreement with VASP, so a repeat in VASP isn't wholly independent. "}, "run_times": ["melt and quench of 2 cells with the learned potential PET-MAD, 64 runs (162 atoms): 2,444 to 7,464 s each on 4 vCPUs (AMD EPYC, Intel Xeon).", "r²SCAN relaxation in our DFT code, 128 runs (162 atoms): 111 to 1,557 s each on 16 vCPUs (AMD EPYC, Intel Xeon).", "HSE06 single point in our DFT code, 4 runs (162 atoms): 434 to 1,188 s each on 16 vCPUs (AMD EPYC, Intel Xeon)."]}